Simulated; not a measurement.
{"formula": "Li6MnBr8", "space_group": "Fm-3m", "property": "magnetocrystalline anisotropy and orbital moments", "method": {"name": "r²SCAN with spin–orbit coupling, in the projected form, by second variation", "program": "dft", "known_error": "On insulators with first-row d³ or high-spin d⁵ ions in our tests, it missed the measured anisotropy by up to 0.35 meV per magnetic atom. On eight of those in the DFT code, second variation missed by up to 0.13 meV, which was half of that crystal's measured value, and gave the wrong sign for one with a tiny anisotropy. r²SCAN has no unique form for spins that can tilt. On 60 random magnets with small cells, in the DFT code but with older PAW data and coarser k-meshes, the spin–orbit part in its multicollinear form, which we trust less, differed from the projected form's by a median of 21%, and had the other sign for 6. In the projected form, second variation came within 10% of self-consistent runs for 56 of the 58 of those that had both."}, "notes": ["Spin–orbit coupling is added to the collinear state by second variation. In r²SCAN the spin moments within atomic spheres are Mn ±4.52 μB. This calculation leaves out the U, so its moments and gap differ from the ground state's. Without spin–orbit coupling, and on a rough k-mesh, the gap is about 3.3 eV.", "The anisotropy is for 0 K, and includes the dipolar energy. We haven't tested the orbital moments against measurements.", "The remaining notes are on the crystal's structure and ground state.", "In our tests on five chlorides and bromides, the gap in r²SCAN with a U was up to 1.5 eV too narrow.", "r²SCAN+U can choose the wrong magnetic order, or give one to a crystal that really has none."], "caution": "Some of these results are doubtful; see the notes after them.", "structure": {"cell": {"a": 10.996}, "sites": [["Li", "24d", 0, 0.25, 0.25], ["Mn", "4a", 0, 0, 0], ["Br", "8c", 0.25, 0.25, 0.25], ["Br", "24e", 0.2451, 0, 0]], "relaxed_in": "r²SCAN+U (U = 1.7 eV on Mn)", "starting_structure": "a calculated one, made by putting other elements into a structure from the Materials Project or the Crystallography Open Database and relaxing it with the learned potential PET-OMat"}, "values": {"anisotropy_constant_MJ_per_m3": -0.0058, "anisotropy_energy_meV_per_magnetic_atom": -0.012, "easy_plane_at_right_angles_to": "c", "direction_is_clear_of_the_known_error": false, "orbital_moments_μB": {"spins along c": {"Mn": 0.013}, "spins along a": {"Mn": 0.013}}}, "ground_state": {"method": "r²SCAN+U", "program": "dft", "energy_above_hull_meV_per_atom": 5, "magnetic_order": "antiferromagnetic"}, "notes_on_the_results": {"notes": ["In the calculated order, spins are opposed in 2/3 of the Mn–Mn pairs at 7.78 Å and in none at 11.00 Å. The real crystal's pattern can be another.", "The spins come out lying in the plane at right angles to c. Along c they cost 0.0121 meV per magnetic atom more, so K = −0.0058 MJ/m³, to within about 0.0001 from the k-points and their smearing. K is less than semilocal functionals usually miss by in an insulator, so which direction is easier isn't settled. The order has less symmetry than the crystal, and this is for the domain whose spins are reversed by the shortest step along [011] and kept by that along [110].", "In meV per magnetic atom, the energy along a less that along c is made of +0.0012 from spin–orbit coupling in second variation and −0.0133 from the dipolar fields between the atoms (without a sample's shape). Half the change in each element's spin–orbit energy is Li +0.0000, Mn −0.0002, Br +0.0013. That splits what two elements cause together equally between them, and would add up to the first part if second order were exact.", "Orbital moments are means over a site's atoms, projected on orthogonalised (Löwdin) atomic orbitals, in second variation, and positive where parallel to the atom's spin.", "The dipolar part is summed over the spin density of the run without spin–orbit coupling. It leaves out each atom's field on itself, taking an atom to be all the points that lie nearest to it.", "In its projected form, r²SCAN sees the spin density only along the direction that is being tested, so a tilt of the spins away from that direction has no exchange field.", "The finest k-mesh has 216 points, with a smearing of 0.05 eV. The directions are compared by their free energies at that smearing. The PAW data and the cutoff, of 528 eV, are the defaults of the DFT code.", "The remaining notes are on the crystal's structure and ground state.", "The spins lie 7.8 Å or more apart and hardly couple, so they would be paramagnetic at all but the lowest temperatures."]}, "run_times": {"this_property": ["r²SCAN single point (30 atoms, 3×3×3 k-mesh, spin-polarised): 7 s on 8 vCPUs (Intel Xeon).", "NumPy and SciPy, dipolar sum over the spin density: 11 s on 8 vCPUs (Intel Xeon).", "r²SCAN single point with force-theorem magnetic anisotropy, continued from the converged state (30 atoms, 3×3×3 k-mesh, 6×6×6 k-mesh for the non-self-consistent bands, spin-polarised): 72 s on 8 vCPUs (Intel Xeon).", "Together these used 12 vCPU-minutes."]}}